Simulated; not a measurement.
{"formula": "Y2MnAlC", "space_group": "P4/mmm", "property": "orbital make-up of the electronic states", "method": {"name": "r²SCAN, with Löwdin's projections of the states", "program": "our DFT code", "known_error": "In our tests on 61 crystals, our DFT code and VASP agreed within 0.05 eV on a centre and 1 point on a share nine times in ten, but another choice of orbitals often changes a share by 10 to 60% of itself, and typically moves a centre by 0.1 eV, or by 0.3 for an early metal's d and 0.7 for a metal's p."}, "notes": ["Our DFT code projects the states on free atoms' orbitals, made orthogonal by Löwdin's method, and our own script averages over energy, so counts and shares are approximate.", "A shell's centre is the mean energy of the middle 80% of its filled states, over all its element's atoms, and its marks are the means around their 10% and 90% points. Its count includes its share of the bonds, so a formally empty shell has one too.", "Energies are from the Fermi level, and states are counted down to −12 eV, or −17 for Y 4d, Al 3p and C 2p. A shell may have gaps between its marks, so its centre is a mean and needn't be a level. Weight in a distant band can pull a mark far out, and the centre too.", "Densities of states are of both spins, and are converged to about 5%, except beside narrow peaks and in dips. Those at the Fermi level are averaged over about 0.1 eV, so beside a steep edge they take in its tail.", "The rest of the states lies in shells that aren't named, such as most elements' outer s, or in no orbital, as between the atoms. Most metals' empty p shells aren't projected on, so their neighbours' counts and shares take in part of that weight.", "The d shell of Y is wide enough to take in part of the neighbours' states, so its weight in the filled states and at the Fermi level can be too high.", "The remaining notes are on the crystal's structure and ground state.", "r²SCAN can give a metal moments that are too large, or that the real one lacks, and can choose the wrong order."], "values": {"filled_shells": {"Y 4d": {"electrons_per_atom": 2.1, "centre_eV": -2.2, "lower_mark_eV": null, "upper_mark_eV": -0.4}, "Mn 3d": {"electrons_per_atom": 5.5, "centre_eV": -2.89, "lower_mark_eV": -4.3, "upper_mark_eV": -1.1}, "Al 3p": {"electrons_per_atom": 2.4, "centre_eV": -1.66, "lower_mark_eV": -3.7, "upper_mark_eV": -0.5}, "C 2p": {"electrons_per_atom": 3.5, "centre_eV": -2.73, "lower_mark_eV": -4.6, "upper_mark_eV": -1.1}}, "states_at_the_fermi_level_per_eV_per_atom": 0.39, "mean_states_per_eV_per_atom_in_ranges_from_the_fermi_level": {"−1.5 to 0 eV": 0.64, "−0.3 to 0 eV": 0.5, "0 to 0.3 eV": 0.3, "0 to 1.5 eV": 0.51}, "shares_at_the_fermi_level_percent": {"Y 4d": 48, "Mn 3d": 19, "Al 3p": 18, "C 2p": 5, "the rest": 10}, "states_at_the_fermi_level_per_eV_per_atom_of_its_element": {"Y 4d": 0.46, "Mn 3d": 0.38, "Al 3p": 0.34, "C 2p": 0.11}}, "structure": {"cell": {"a": 4.949, "c": 3.959}, "sites": [["Y", "2e", 0, 0.5, 0.5], ["Mn", "1a", 0, 0, 0], ["Al", "1c", 0.5, 0.5, 0], ["C", "1b", 0, 0, 0.5]], "relaxed_in": "r²SCAN", "starting_structure": "a calculated one from the Open Quantum Materials Database"}, "ground_state": {"method": "r²SCAN", "program": "our DFT code", "energy_above_hull_meV_per_atom": 13, "magnetic_order": "antiferromagnetic"}, "notes_on_the_results": {"notes": ["Part of Y 4d lies far down, among the s bands, which pull its lower mark down to −6.3 eV, so that isn't given as a value.", "Within 1.5 eV of the Fermi level the density of states, per eV and atom and averaged over about 0.1 eV, is highest (1.16) at −1.15 eV. It stays above half of that from −2.28 to −0.88 eV, which reaches beyond those 1.5 eV. Within 1.5 eV of the Fermi level it is lowest (0.25) at +0.30 eV."]}, "run_times": {"this_property": ["Our DFT code, r²SCAN single point with density of states (10 atoms, 245 k-points, 1,521-point k-mesh for the density of states, spin-polarised): 19 s on 16 vCPUs (AMD EPYC)."]}}